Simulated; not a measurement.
{"formula": "Ag4InSb", "space_group": "F-43m", "property": "plasma frequency and Fermi velocity", "method": {"name": "r²SCAN", "program": "The DFT code and BoltzTraP2 26.3.1", "known_error": "In our tests on 28 metals, its plasma frequencies missed the measured ones by 13% in the median and were mostly too high, most of all in the magnets Fe and FeSn, at 1.7 and 2.6 times the measured."}, "notes": ["BoltzTraP2 interpolated the bands from 969 irreducible k-points. The sums over the Fermi surface are at 300 K, without spin–orbit coupling. The plasma frequency is Drude's, unscreened. All electrons are taken to have one mean free path λ, which isn't calculated. Correlations that make electrons heavier are left out."], "values": {"plasma_frequency_eV": 5.5, "rms_fermi_velocity_1e5_m_per_s": 8.45, "resistivity_times_mean_free_path_1e-16_ohm_m2": 15.2}, "structure": {"cell": {"a": 7.891}, "sites": [["Ag", "16e", 0.6251, 0.6251, 0.6251], ["In", "4a", 0, 0, 0], ["Sb", "4c", 0.25, 0.25, 0.25]], "relaxed_in": "r²SCAN", "starting_structure": "a calculated one from the Alexandria database"}, "ground_state": {"method": "r²SCAN", "program": "dft", "energy_above_hull_meV_per_atom": 171, "magnetic_order": "none"}, "notes_on_the_results": {"notes": ["On their own k-mesh, these sums have 0.33 states per eV and atom at the Fermi level."]}, "run_times": {"this_property": ["r²SCAN single point with band energies, 3 runs (6 atoms, 7×7×7 k-mesh): from 14 s (bands at 35 k-points) to 36 s (bands at 165 k-points) on 4 vCPUs (Intel Xeon), summing to 69 s.", "r²SCAN single point with band energies, 6 runs (6 atoms, 7×7×7 k-mesh): from 7 s (bands at 364 k-points) to 25 s (bands at 320 k-points) on 16 vCPUs, summing to 83 s.", "BoltzTraP2, band interpolation and Boltzmann transport, 5 runs (6 atoms): from 9 s (4 bands, 165 irreducible k-points) to 19 s (4 bands, 969 irreducible k-points) on 4 vCPUs (Intel Xeon), summing to 59 s.", "Together these used 31 vCPU-minutes."]}}